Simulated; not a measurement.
{"formula": "Zr6CuAu", "space_group": "Pm-3", "property": "plasma frequency and Fermi velocity", "method": {"name": "r²SCAN", "program": "The DFT code and BoltzTraP2 26.3.1", "known_error": "In our tests on 28 metals, its plasma frequencies missed the measured ones by 13% in the median and were mostly too high, most of all in the magnets Fe and FeSn, at 1.7 and 2.6 times the measured."}, "notes": ["BoltzTraP2 interpolated the bands from 498 irreducible k-points. The sums over the Fermi surface are at 300 K, without spin–orbit coupling. The plasma frequency is Drude's, unscreened. All electrons are taken to have one mean free path λ, which isn't calculated. Correlations that make electrons heavier are left out."], "structure": {"cell": {"a": 5.476}, "sites": [["Zr", "6f", 0.2484, 0, 0.5], ["Cu", "1a", 0, 0, 0], ["Au", "1b", 0.5, 0.5, 0.5]], "relaxed_in": "r²SCAN", "starting_structure": "a calculated one from the Alexandria database"}, "values": {"plasma_frequency_eV": 3.82, "rms_fermi_velocity_1e5_m_per_s": 3.04, "resistivity_times_mean_free_path_1e-16_ohm_m2": 11.9}, "ground_state": {"method": "r²SCAN", "program": "dft", "energy_above_hull_meV_per_atom": 63, "magnetic_order": "none"}, "notes_on_the_results": {"notes": ["On their own k-mesh, these sums have 1.25 states per eV and atom at the Fermi level."]}, "run_times": {"this_property": ["r²SCAN single point with band energies, 2 runs (8 atoms, 250 k-points): 11 s (bands at 35 k-points) and 13 s (bands at 88 k-points) on 4 vCPUs (AMD EPYC).", "r²SCAN single point with band energies, 5 runs (8 atoms, 250 k-points): from 8 s (bands at 195 k-points) to 15 s (bands at 320 k-points) on 16 vCPUs (AMD EPYC), summing to 58 s.", "BoltzTraP2, band interpolation and Boltzmann transport, 4 runs (8 atoms, 8 bands): from 4 s (35 irreducible k-points) to 5 s (498 irreducible k-points) on 4 vCPUs (Intel Xeon), summing to 18 s.", "Together these used 18 vCPU-minutes."]}}